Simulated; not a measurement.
{"formula": "InSnBi2", "space_group": "P4/mmm", "property": "relaxed structure and formation energy", "method": {"name": "r²SCAN+rVV10", "program": "dft"}, "notes": ["The values with spin–orbit coupling rest on a further run, with no atom moved. All the others leave it out.", "The hull is built from a list of measured and predicted phases of these elements, in the same method. Most of those were relaxed by a learned potential and then loosely by DFT, which in a few left the potential's cell as it was.", "Without spin–orbit coupling, which lowers free atoms of Tl, Pb, Bi and Po, the cohesive energy is too high.", "The states at the Fermi level are averaged over about 0.1 eV.", "The formation energy is relative to fcc In, grey Sn and rhombohedral Bi.", "Our list of phases has no other structure of this formula, so none was compared."], "caution": "Some of these results are doubtful; see the notes after them.", "values": {"formation_energy_eV_per_atom": 0.141, "energy_above_hull_meV_per_atom": 161, "cohesive_energy_eV_per_atom": 2.66, "band_gap_eV": 0.0, "states_at_fermi_level_per_eV_per_atom": 0.54, "unenhanced_sommerfeld_coefficient_mJ_per_K2_per_mol_of_atoms": 1.28, "density_g_per_cm3": 9.46, "volume_Å3_per_atom": 28.6, "magnetic_order": "none", "formation_energy_with_spin_orbit_eV_per_atom": 0.136, "band_gap_with_spin_orbit_eV": 0.0, "states_at_fermi_level_with_spin_orbit_per_eV_per_atom": 0.53, "dimensions_of_bonding": 3, "is_polar": false, "nearest_neighbours_Å": {"In–Bi": 3.34, "Sn–Bi": 3.34}, "neighbours": {"In": "8 Bi at 3.34 Å", "Sn": "8 Bi at 3.34 Å", "Bi": "4 In at 3.34 Å and 4 Sn at 3.34 Å"}, "shortest_distances_of_other_pairs_Å": {"In–Sn": 3.81, "Bi–Bi": 3.81, "In–In": 3.95, "Sn–Sn": 3.95}, "lowest_mixture_of_other_formulas": [{"formula": "InBi", "space_group": "F-43m", "share_of_atoms": 0.5, "formation_energy_eV_per_atom": -0.04, "structure_is_from": "the Materials Project"}, {"formula": "Bi", "share_of_atoms": 0.25}, {"formula": "Sn", "share_of_atoms": 0.25}], "energy_above_that_mixture_meV_per_atom": 161}, "structure": {"cell": {"a": 5.382, "c": 3.949}, "sites": [["In", "1a", 0, 0, 0], ["Sn", "1c", 0.5, 0.5, 0], ["Bi", "2e", 0, 0.5, 0.5]], "relaxed_in": "r²SCAN+rVV10", "before_relaxation": {"source": "a calculated one from the Alexandria database", "space_group": "P4/mmm", "cell": {"a": 4.914, "c": 4.988}, "sites": [["In", "1a", 0, 0, 0], ["Sn", "1c", 0.5, 0.5, 0], ["Bi", "2e", 0, 0.5, 0.5]]}}, "notes_on_the_results": {"notes": ["DFT reaches this structure both by itself and after a learned potential has taken the relaxation's first steps. No distortion of lower symmetry was looked for, except any that an order of spins or orbitals brings, so the crystal may be unstable against one.", "The crystal's relaxation moved far from the starting structure.", "The InBi in the mixture lies 13 meV per atom below a measured form, which is in space group P4/nmm (COD 9008957).", "No lower state came from starting with parallel or opposed spins."], "on_the_method": {"known_error": "On compounds with a large volume per atom in our tests, it missed measured formation enthalpies by 0.06 eV per atom and volumes by 1.7% on average. Its competing phases and elements may have used any of our builds. Put on one zero, their energies agreed within 0.13 meV per atom in nine of ten, but about one magnetic run in fifty ended in another state."}}, "run_times": {"relaxation_and_ground_state": ["The learned potential PET-MAD, first guess at the structure, which DFT may not use (4 atoms): 9 s on 4 vCPUs (AMD EPYC).", "r²SCAN+rVV10 single point, 10 runs: from 10 s (4 atoms, 5×5×5 k-mesh, spin-polarised) to 29 s (8 atoms, 144 k-points, spin-polarised, light settings) on 4 vCPUs (Intel Xeon), summing to 2.7 min.", "r²SCAN+rVV10 relaxation, 3 runs (4 atoms): from 7 s (128 k-points, 3 steps) to 15 s (128 k-points, 7 steps) on 4 vCPUs (Intel Xeon), summing to 37 s.", "r²SCAN+rVV10 relaxation (4 atoms, 1,782 k-points, 11 steps): 33 s on 16 vCPUs (Intel Xeon).", "r²SCAN+rVV10 single point with band energies (4 atoms, 350 k-points, bands at 194 k-points): 18 s on 4 vCPUs (Intel Xeon).", "r²SCAN+rVV10 single point with density of states (4 atoms, 1,458 k-points): 23 s on 4 vCPUs (Intel Xeon).", "r²SCAN+rVV10+SOC single point with density of states (4 atoms, 1,458 k-points): 29 s on 16 vCPUs (Intel Xeon).", "Together these used 33 vCPU-minutes."]}}